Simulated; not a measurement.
{"property": "capture of carriers at a defect's level", "host": "α-quartz SiO₂", "formula": "SiO2", "space_group": "P3_221", "defect": "Hf on a site of Si next to an interstitial Na", "symbol": "Hf_Si–Na_i", "level": "(0/-1)", "series": ["Capture at the levels of Hf_Si–Na_i in α-quartz SiO₂", "Capture at the (0/-1) level of Hf_Si in α-quartz SiO₂, alone and with a neighbouring defect", "Capture at the (0/-1) level of Na_i in α-quartz SiO₂, alone and with a neighbouring defect"], "method": "Every value is calculated by DFT, and not measured, in our plane-wave PAW DFT code. Each is under its method's name: the screened hybrid HSE06; DD-r²SCAN, which is r²SCAN with a share of 1/ε∞ = 0.417 of unscreened exact exchange; the middle-range hybrid HISS; or plain r²SCAN, whose gap is too narrow. The cell has 144 sites, on r²SCAN's lattice, with one mean-value k-point and smooth cutoffs centred on 510 eV (HSE06 and HISS) and 540 eV (DD-r²SCAN and r²SCAN). Each charge's start came from a search of many sites, shapes and spins in r²SCAN and HSE06, on an earlier build. HSE06 relaxed those starts. To find two states that a downhill path joins, one charge's structure is then given the other charge and relaxed. Each method relaxed both states at those spins, and followed each along the line through the minima, with closed shells kept unpolarised. Lower electronic states were searched for at both minima's structures, and not at the other points. The points take a looser SCF tolerance than the default, which moved a test's energy by under 0.2 meV. Where the carrier leaves its orbital on the defect, the difference of the two curves is extended as a straight line. Levels have Kumagai and Oba's correction (Phys. Rev. B 89, 195205), and count from that method's own band edges. The ions beyond the cell are added, as a second vibration that a point charge displaces, to the relaxation energies, Huang–Rhys factors, light, barriers and cross-sections. Cross-sections follow Alkauskas, Yan and Van de Walle (Phys. Rev. B 90, 075202), on each method's anharmonic curves. All take HSE06's electron–phonon coupling with the bands within 26 meV of the edge, uncorrected for the cell's charge, and a point charge's Sommerfeld factor at HSE06's harmonic mean mass. That analysis is by our own code. There is no spin–orbit coupling, dispersion term, vibrational entropy or narrowing of the gap by vibrations.", "lab_check": {"result": "This kind missed most of the marks that were set before it was compared with measurements. Only its levels passed. The figures are HSE06's, mostly for Si, Ge and GaN, and no gate oxide or silicon nitride was checked.", "levels": "Passed in HSE06 and DD-r²SCAN, and missed in the other two. 55 of 57 were found, and missed by 0.13 eV on average (10% of the gap), and by up to 0.67. DD-r²SCAN's missed by 0.13, HISS's by 0.18 and r²SCAN's by 0.28. Differences within a host missed by 0.14 eV, which is 90% of their mean size, though those over 0.2 eV had the right sign in 93% of pairs. The only three in oxides (Ga₂O₃ and ZnO) were all about 0.4 eV too shallow (34 to 71% of their depth). HSE06's gaps of GaN and AlN are 8% too narrow, and the other hybrids' 5 to 16% too wide. Oxides' gaps may be further off.", "relaxation_energies": "Missed. 20 were too large by 0.17 eV on average (53% of the measured mean), as an offset and not a factor, and the other hybrids' were larger still. In GaN about 0.07 eV of that comes from how the measured ones are defined. Changes within a host were good to 28%, and those over 0.1 eV had the right sign in 96% of pairs. Ten phonon energies were 37% too low, largely as they leave out the ions beyond the cell.", "light": "Missed. All 16 energies were too low, by 0.45 eV on average (17%; DD-r²SCAN's missed by 12% and HISS's by 11%) and by up to 1.3 in ZnO, though changes over 0.2 eV within a host all had the right sign. Ten widths in GaN were within 11% on average, but their order was unreliable.", "cross_sections": "Missed badly. 30 of 44 got a value. The 16 that release under three times their relaxation energy were off by a median factor of 10, and by up to 10⁵. The other 14 were off by a median factor of about 6,000, and by up to 10¹⁰ or more, nearly all too low, as were all 7 at attractive centres.", "barriers": "Missed. The cross-sections' own had a value for only 11, which missed by 0.02 eV on average, or as much as their size. Of the 16 classical barriers on the curves, 8 were under 0.1 eV, and the rest were 0.12 to 2.3 eV. So a high barrier or a small cross-section here doesn't show that the real capture is slow."}, "known_error": "A random sample, of 69 levels of 25 defects, was repeated in HSE06 in a cell about twice as large, at one k-point. In gaps over 2 eV the levels moved by 0.3% of the gap on average, the relaxation energies by 1.5% of their mean and the barriers by 5% of theirs. In narrower gaps those were 1.3%, 7% and 27%, the last mostly in a few cases. Cross-sections typically moved under twofold, but at worst by over 10⁵ (in Ge). By the later, fuller set of those repeats, about one in nine distances between the minima, and one in seven Huang–Rhys factors, moved by 10% or more. Searching 26 crossings in all coordinates changed their barriers by about 20% of their mean, and lowered 5 by over 0.1 eV. In a small cell, VASP's HSE06 repeated 172 sums of the two relaxation energies to 0.3% of their mean in the wider gaps, and to 0.5% in the narrower. In one more it ended in another electronic state, and was 55% higher. A barrier that rests on an extended curve is rough. Searching 61 defects again, with three times the random moves, found a lower state at 7 of their 183 stable charges (4%).", "definitions": "Q is the mass-weighted distance along the straight line from the higher charge's minimum (x = 0) to the lower's (x = 1). A charge's relaxation energy is its energy at the other's structure above its own minimum. Its phonon energy is from the cell's curvature along Q about that minimum, and its Huang–Rhys factor counts the phonons in its relaxation. A barrier on the curves is the least classical energy at which the two states meet, with the carrier at its band's edge. Tunnelling or a crossing off the line can make a real activation energy far lower, and a repulsive centre's field adds to it. Marcus's is (released − λ)²/4λ, for the mean relaxation energy λ, where the two are within twofold. A capture is inverted if it releases more than the final charge's relaxation energy. Light's energies are vertical ones, between the level and that band's edge. They're given where they lie in the gap and both charges keep the carrier on the defect, and don't show that it glows. A width is at half height, for a Gaussian. It takes one vibration along the line for all those in the cell, and so is narrower than they would give wherever soft and stiff ones both take part. A cross-section is for direct capture by many phonons alone, into one final structure, and is the coefficient over √(3kT/m), with the density-of-states mass. It leaves out capture through excited or hydrogen-like states, other vibrations, Auger capture and light, so a real one can be far larger. The carrier is taken to be in its band, though many oxides trap holes by themselves. A host's atom between the sites, with an empty site beside it, has sometimes just swung aside by about 1 Å, with its bonds whole. A small v is a vacancy.", "notes_with_values_in_HSE06_unless_they_name_another_method": ["Some of these results are doubtful; see the notes after them."], "band_gap_eV": {"HSE06": 7.82, "DD-r²SCAN": 10.58, "HISS": 8.97, "r²SCAN": 6.61}, "level_above_valence_band_eV": {"HSE06": 5.83, "DD-r²SCAN": 7.95, "HISS": 6.73, "r²SCAN": 5.01}, "distance_between_the_minima_u½Å": {"HSE06": 15.96, "DD-r²SCAN": 16.44, "HISS": 16.31, "r²SCAN": 16.1}, "longest_move_of_an_atom_Å": {"HSE06": 1.47, "DD-r²SCAN": 1.52, "HISS": 1.49, "r²SCAN": 1.52}, "part_of_each_relaxation_energy_from_ions_beyond_the_cell_eV": 0.33, "states": [{"charge": 0, "net_spin_μB": 1, "structure_in_HSE06": "One Hf lies 0.48 Å from a 4-fold site of Si, with 4 O at 1.95 to 2.03 Å. One Na lies between the sites, with 6 O at 2.12 to 2.47 Å. Those two atoms are 3.20 Å apart.", "relaxation_energy_eV": {"HSE06": 2.98, "DD-r²SCAN": 3.49, "HISS": 3.3, "r²SCAN": 2.82}, "phonon_energy_meV": {"HSE06": 36, "DD-r²SCAN": 38, "HISS": 37, "r²SCAN": 36}, "Huang_Rhys_factor": {"HSE06": 75.0, "DD-r²SCAN": 87.0, "HISS": 82.0, "r²SCAN": 72.0}}, {"charge": -1, "net_spin_μB": 0, "structure_in_HSE06": "One O lies between the sites, with 1 Si at 1.71 Å and 1 Hf at 1.88 Å. One Hf lies 0.78 Å from a 4-fold site of Si, with 4 O at 1.88 to 2.13 Å. One Na lies between the sites, with 6 O at 2.15 to 2.71 Å. A 2-fold site of O is empty, 1.80 Å from the O, 1.08 Å from the Hf and 3.73 Å from the Na.", "relaxation_is_a_rough_one_from_an_extended_curve_in": "r²SCAN", "relaxation_energy_eV": {"HSE06": 2.85, "DD-r²SCAN": 2.87, "HISS": 3.01, "r²SCAN": 2.78}, "phonon_energy_meV": {"HSE06": 32, "DD-r²SCAN": 33, "HISS": 33, "r²SCAN": 31}, "Huang_Rhys_factor": {"HSE06": 81.0, "DD-r²SCAN": 80.0, "HISS": 85.0, "r²SCAN": 81.0}}], "electron_capture": {"reaction": "Hf_Si–Na_i(0) + e⁻ → Hf_Si–Na_i(-1)", "centre": "neutral", "energy_released_eV": {"HSE06": 1.99, "DD-r²SCAN": 2.63, "HISS": 2.24, "r²SCAN": 1.6}, "barrier_rests_on_an_extended_curve_in": "r²SCAN", "barrier_on_the_curves_eV": {"DD-r²SCAN": 0.04}, "Marcus's_barrier_eV": {"HSE06": 0.07, "DD-r²SCAN": 0.02, "HISS": 0.07, "r²SCAN": 0.13}, "absorbed_light_that_frees_the_carrier_eV": {"HSE06": 4.97, "DD-r²SCAN": 6.13, "HISS": 5.54, "r²SCAN": 4.42}, "doubts_on_the_cross_section": "A value over 8.7e-14 cm² passes what s-wave scattering allows at 300 K, so it only shows that the capture is very fast.", "direct_multiphonon_cross_section_at_300_K_cm²": {"HSE06": 1.3e-22, "DD-r²SCAN": 1.1e-13, "HISS": 2.9e-22, "r²SCAN": "under 1e-24"}, "its_range_among_the_hybrids_in_decades": 8.9, "in_HSE06": {"coupling_eV_per_u½Å": 0.031, "coupling_taken_at": "Hf_Si–Na_i(-1)", "Sommerfeld_factor_at_300_K": 1.0, "coefficient_at_300_K_cm³_per_s": 2.2e-15, "cross_section_cm²": {"150 K": "under 1e-24", "450 K": 8.3e-20}, "its_activation_energy_near_300_K_eV": 0.5}}, "hole_capture": {"reaction": "Hf_Si–Na_i(-1) + h⁺ → Hf_Si–Na_i(0)", "centre": "attractive", "energy_released_eV": {"HSE06": 5.83, "DD-r²SCAN": 7.95, "HISS": 6.73, "r²SCAN": 5.01}, "barrier_on_the_curves_eV": {"HSE06": "not found, as too few points count", "DD-r²SCAN": "over 2.5", "HISS": "over 2.5", "r²SCAN": "not found, as too few points count"}, "Marcus's_barrier_eV": {"HSE06": 0.73, "DD-r²SCAN": 1.79, "HISS": 1.02, "r²SCAN": 0.44}, "emitted_light_eV": {"HSE06": 2.85, "DD-r²SCAN": 4.45, "HISS": 3.44, "r²SCAN": 2.19}, "its_width_at_0_K_eV": {"HSE06": 0.52, "DD-r²SCAN": 0.52, "HISS": 0.52, "r²SCAN": 0.51}, "doubts_on_the_cross_section": "An attractive centre often captures much faster through its hydrogen-like states.", "direct_multiphonon_cross_section_at_300_K_cm²": {"DD-r²SCAN": "under 1e-24", "HISS": "under 1e-24"}, "in_HSE06": {"coupling_eV_per_u½Å": 0.0068, "coupling_taken_at": "Hf_Si–Na_i(-1)", "Sommerfeld_factor_at_300_K": 63.0}}, "agreement_between_methods": {"the_level_lies": {"in the gap's upper half": "HSE06, DD-r²SCAN, HISS and r²SCAN"}, "the_lower_barrier_on_the_curves_is": {"the electron's": "DD-r²SCAN and HISS"}, "the_electron's_capture_is": {"not inverted": "HSE06, DD-r²SCAN, HISS and r²SCAN"}, "the_hole's_capture_is": {"inverted": "HSE06, DD-r²SCAN, HISS and r²SCAN"}, "range_of_λ_among_the_hybrids_as_percent_of_its_mean": 9}, "atoms_in_HSE06": {"orbital_that_takes_the_carrier": "By Löwdin's projections at x = 0.5 and one k-point, which can make like atoms differ, it has 34% on Si1 (mostly p), 30% on Hf1 (mostly d), 11% on O1 (mostly p) and 6% on O7 (mostly p), and 3% on the half of the atoms that is furthest from the defect.", "bonds_and_near_distances_that_change_most_Å_from_0_to_-1": ["O5–Na1 2.459 → 3.962", "O10–Na1 4.141 → 2.642", "Si2–O1 3.141 → 1.712", "O1–Si1 1.591 → 2.997", "O8–Na1 3.779 → 2.706", "O6–Na1 2.469 → 3.279"], "columns": "atom | place at x = 0, in Å from the defect's middle | move to x = 1, in Å | moments at x = 0 and 1, in μB | Bader charges likewise", "nearest_atoms": ["Hf1 | -1.51 -0.04 -0.53 | -0.24 0.28 0.18 | 0.64 0.00 | 2.24 2.59", "Na1 | 1.51 0.04 0.53 | -0.16 -0.22 -1.45 | 0.01 0.00 | 0.88 0.88", "O1 | -2.44 1.54 0.15 | -0.77 -0.33 -1.20 | 0.02 0.00 | -1.55 -1.44", "O2 | -2.65 -1.53 -1.07 | 0.38 -0.07 0.20 | 0.03 0.00 | -1.56 -1.55", "O3 | -0.29 -1.08 0.69 | 0.17 0.47 0.03 | 0.03 0.00 | -1.58 -1.60", "O4 | 0.24 0.78 -1.18 | -0.64 0.02 -0.52 | 0.04 0.00 | -1.59 -1.55", "O5 | 1.79 1.76 2.26 | 0.07 -0.04 0.26 | 0.00 0.00 | -1.68 -1.68", "O6 | 1.77 -1.96 1.97 | 0.15 0.31 -0.01 | 0.00 0.00 | -1.69 -1.68", "Si1 | -2.19 2.50 1.39 | 0.20 -0.29 0.11 | 0.01 0.00 | 3.34 1.98", "O7 | -0.64 2.57 1.89 | 0.09 0.16 0.27 | 0.00 0.00 | -1.68 -1.68", "O8 | 2.00 1.95 -2.69 | -0.26 -0.29 -0.17 | 0.00 0.00 | -1.68 -1.68", "Si2 | -4.50 2.05 -2.16 | 0.12 -0.16 0.08 | 0.01 0.00 | 3.35 3.36", "O9 | -3.02 2.00 2.69 | 0.10 -0.09 0.16 | 0.00 0.00 | -1.68 -1.69", "O10 | 1.80 -1.73 -3.20 | -0.03 0.10 0.12 | 0.00 0.00 | -1.68 -1.68", "O11 | -2.67 3.96 0.86 | 0.04 -0.36 -0.03 | 0.00 0.00 | -1.67 -1.68"]}, "curves_in_HSE06": {"columns": "x | Q in u½Å | the cell's energy in eV above its own minimum, of Hf_Si–Na_i(0) | of Hf_Si–Na_i(-1). Brackets mark a point that the curve leaves out, as one charge's electrons are changing their state there or before it, and a dash one that wasn't obtained.", "points": ["-0.22 | -3.48 | 2.621 | 5.086", "-0.17 | -2.65 | 1.422 | 3.916", "-0.11 | -1.81 | 0.620 | 3.135", "-0.07 | -1.07 | 0.202 | 2.727", "0.00 | 0.00 | 0.000 | 2.519", "0.10 | 1.60 | 0.346 | 2.789", "0.20 | 3.19 | 1.111 | 3.348", "0.30 | 4.79 | 1.814 | 3.724", "0.40 | 6.39 | 2.178 | 3.653", "0.50 | 7.98 | 2.337 | 3.177", "0.60 | 9.58 | 2.389 | 2.463", "0.70 | 11.17 | 2.362 | 1.654", "0.80 | 12.77 | 2.307 | 0.870", "0.90 | 14.37 | 2.340 | 0.255", "1.00 | 15.96 | 2.648 | 0.000", "1.08 | 17.19 | 3.227 | 0.199", "1.13 | 18.06 | 3.895 | 0.627", "1.19 | 18.99 | 4.928 | 1.434", "1.25 | 19.89 | (6.286) | 2.638"]}, "host_crystal": {"primitive_cell_Å": ["4.9192 0.0000 0.0000", "-2.4596 4.2602 0.0000", "0.0000 0.0000 5.4160"], "supercell_matrix": [[-2, 1, 0], [-2, -3, 0], [2, 1, 2]], "nearest_image_Å": 13, "means_over_directions_in_r²SCAN": {"optical_permittivity": 2.4, "static_permittivity": 4.5, "mean_longitudinal_optical_phonon_meV": 124}, "masses_of_one_band_and_valley_in_HSE06": {"electron": {"density_of_states": 0.49, "harmonic_mean": 0.49}, "hole": {"density_of_states": 4.2, "harmonic_mean": 3.0}}}, "notes_on_the_results": {"notes_with_values_in_HSE06_unless_they_name_another_method": ["Hf_Si–Na_i(0) is never the lowest charge (a negative U), by at least 0.51 eV: +1 and -1 are equal at 6.33 eV from the valence band's edge.", "At the other charge's structure Hf_Si–Na_i(-1) has a lower electronic state than the one whose values are given: by 0.09 eV in HSE06 (net spin 0 μB) and 0.06 eV in HISS (net spin 0 μB).", "In HSE06, DD-r²SCAN, HISS and r²SCAN a curve has a hump between the minima, so the straight line is a poor path, and its barriers, phonon energies and cross-sections may be far off.", "In HISS the bound on the hole's barrier holds only on this straight line. Two parabolas with the mean relaxation energy would cross at under half that height, so a bent path may be far lower.", "A level that involves a strongly relaxed state can depend on the cell. "]}, "run_times": ["HSE06 relaxation and search for lower electronic states in our DFT code, 3 runs (145 atoms): 19 to 29 s each on one H100.", "HSE06 in our DFT code: both charges' relaxations, the points of both curves, and the searches for lower electronic states (145 atoms): 178 s on one H100.", "HSE06 relaxation of the perfect supercell, and band edges in the primitive cell, in our DFT code (144 atoms): 15 s on one H200.", "HSE06 electron–phonon couplings with the band edges in our DFT code (145 atoms): 106 s on one H100.", "DD-r²SCAN in our DFT code: both charges' relaxations, the points of both curves, and the searches for lower electronic states (145 atoms): 354 s on one H100.", "DD-r²SCAN relaxation of the perfect supercell, and band edges in the primitive cell, in our DFT code (144 atoms): 14 s on one H200.", "HISS in our DFT code: both charges' relaxations, the points of both curves, and the searches for lower electronic states (145 atoms): 252 s on one H100.", "HISS relaxation of the perfect supercell, and band edges in the primitive cell, in our DFT code (144 atoms): 24 s on one H200.", "r²SCAN in our DFT code: both charges' relaxations, the points of both curves, and the searches for lower electronic states (145 atoms): 966 s on 32 vCPUs (AMD EPYC 9755).", "r²SCAN relaxation of the perfect supercell, and band edges in the primitive cell, in our DFT code (144 atoms): 10 s on 32 vCPUs (AMD EPYC)."]}